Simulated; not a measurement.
{"formula": "Y2TiRh5B2", "space_group": "P4/mbm", "property": "electric field gradients and quadrupole couplings", "method": {"name": "r²SCAN", "program": "dft", "known_error": "In our tests on 74 crystals, 83 quadrupole couplings of various elements lay typically 10% from the measured ones, and within 25% four times in five, though small ones can be far off."}, "notes": ["The gradients are for atoms at rest. Vzz is the tensor's principal value of largest size. A coupling is the size of eQVzz/h, for the isotope's tabulated quadrupole moment Q (Stone, IAEA, INDC(NDS)-0833, 2021). A site's number counts its element's sites in the structure's order."], "caution": "Some of these results are doubtful; see the notes after them.", "structure": {"cell": {"a": 9.512, "c": 3.185}, "sites": [["Y", "4g", 0.1754, 0.6754, 0], ["Ti", "2a", 0, 0, 0], ["Rh", "2c", 0, 0.5, 0.5], ["Rh", "8j", 0.0697, 0.2202, 0.5], ["B", "4g", 0.3792, 0.8792, 0]], "relaxed_in": "r²SCAN", "starting_structure": "a calculated one from the Alexandria database"}, "values": {"sites": {"Y": {"Vzz_1e21_V_per_m2": 8.41, "asymmetry": 0.32}, "Ti": {"Vzz_1e21_V_per_m2": -0.27, "asymmetry": 0.0, "isotope": "49Ti", "quadrupole_coupling_size_MHz": 1.62, "highest_NQR_line_MHz": 0.347}, "Rh1": {"Vzz_1e21_V_per_m2": -8.24, "asymmetry": 0.51}, "Rh2": {"Vzz_1e21_V_per_m2": -3.38, "asymmetry": 0.77}, "B": {"Vzz_1e21_V_per_m2": -0.23, "asymmetry": 0.18, "Vzz_axis": "along c", "isotope": "11B", "quadrupole_coupling_size_MHz": 0.223, "highest_NQR_line_MHz": 0.112}}}, "ground_state": {"method": "r²SCAN", "program": "dft", "energy_above_hull_meV_per_atom": 30, "magnetic_order": "none"}, "notes_on_the_results": {"notes": ["By Löwdin's projections, B's p orbital along the axis of Vzz holds 0.86 electrons, and the two across it 0.85 each on average. These counts move charge from anions to cations, so they compare only between sites with like neighbours, and to about 0.03 electron. In our tests an imbalance of under 0.2 electron followed the gradient poorly.", "At Y, Ti, Rh1 and Rh2, a coarser mesh of k-points may change the gradient by up to a quarter, or by 0.04 × 10²¹ V/m² where it is small."]}, "run_times": {"this_property": ["r²SCAN single point with electric field gradients, 2 runs (20 atoms): 15 s (324 k-points) and 19 s (640 k-points) on 16 vCPUs (Intel Xeon).", "r²SCAN single point (20 atoms, 324 k-points): 29 s on 16 vCPUs (Intel Xeon).", "Together these used 17 vCPU-minutes."]}}